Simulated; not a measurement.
{"formula": "ZnIn4Ga3", "space_group": "C2/m", "property": "relaxed structure and formation energy", "method": {"name": "r²SCAN", "program": "dft", "known_error": "On alloys and other crystals with few anions or none in our tests, it missed measured formation enthalpies by 0.05 eV per atom and volumes by 1.5% on average. Its competing phases and elements may have used any of our builds. Put on one zero, their energies agreed within 0.13 meV per atom in nine of ten, but about one magnetic run in fifty ended in another state."}, "notes": ["The hull is built from a list of measured and predicted phases of these elements, in the same method. Most of those were relaxed by a learned potential and then loosely by DFT, which in a few left the potential's cell as it was.", "The states at the Fermi level are averaged over about 0.1 eV.", "A label such as In1 counts that element's sites, in the structure's order.", "The formation energy is relative to hcp Zn, tetragonal In and α-Ga.", "Our list of phases has no other structure of this formula, so none was compared."], "caution": "Some of these results are doubtful; see the notes after them.", "values": {"formation_energy_eV_per_atom": 0.064, "energy_above_hull_meV_per_atom": 68, "cohesive_energy_eV_per_atom": 2.38, "band_gap_eV": 0.0, "states_at_fermi_level_per_eV_per_atom": 0.38, "unenhanced_sommerfeld_coefficient_mJ_per_K2_per_mol_of_atoms": 0.91, "density_g_per_cm3": 6.9, "volume_Å3_per_atom": 22.07, "magnetic_order": "none", "dimensions_of_bonding": 3, "is_polar": false, "nearest_neighbours_Å": {"Zn–Ga": 2.73, "Ga–Ga": 2.74, "In–Ga": 2.84}, "neighbours": {"Zn": "8 Ga (2 at 2.73, 2 at 2.77 and 4 at 2.90 Å) and 4 In at 3.28 Å [cuboctahedron]", "In1": "1 Ga at 2.84 Å and 9 In at 3.13 to 3.61 Å", "In2": "6 Ga at 2.98 to 3.31 Å, 5 In (1 at 3.28, 2 at 3.54 and 2 at 3.61 Å) and 2 Zn at 3.28 Å", "Ga1": "4 Ga at 2.74 Å, 4 Zn at 2.90 Å and 4 In (2 at 3.27 and 2 at 3.31 Å) [cuboctahedron]", "Ga2": "2 Zn at 2.73 and 2.77 Å, 2 Ga at 2.74 Å and 5 In (1 at 2.84, 2 at 2.98 and 2 at 3.00 Å)"}, "lowest_mixture_of_other_formulas": [{"formula": "ZnIn2", "space_group": "Fm-3m", "share_of_atoms": 0.375, "formation_energy_eV_per_atom": -0.011, "structure_is_from": "Alexandria"}, {"formula": "Ga", "share_of_atoms": 0.375}, {"formula": "In", "share_of_atoms": 0.25}], "energy_above_that_mixture_meV_per_atom": 68}, "structure": {"cell": {"a": 21.351, "b": 4.092, "c": 4.103, "beta": 100.03}, "sites": [["Zn", "2a", 0, 0, 0], ["In", "4i", 0.2218, 0, 0.7242], ["In", "4i", 0.3778, 0, 0.8804], ["Ga", "2d", 0, 0.5, 0.5], ["Ga", "4i", 0.087, 0, 0.5852]], "relaxed_in": "r²SCAN", "before_relaxation": {"source": "a calculated one from the Alexandria database", "space_group": "C2/m", "cell": {"a": 22.699, "b": 4.084, "c": 3.987, "beta": 96.62}, "sites": [["Zn", "2a", 0, 0, 0], ["In", "4i", 0.2169, 0, 0.721], ["In", "4i", 0.3704, 0, 0.8821], ["Ga", "2d", 0, 0.5, 0.5], ["Ga", "4i", 0.0852, 0, 0.5793]]}}, "notes_on_the_results": {"notes": ["DFT reaches this structure both by itself and after a learned potential has taken the relaxation's first steps. No distortion of lower symmetry was looked for, except any that an order of spins or orbitals brings, so the crystal may be unstable against one.", "In a separate calculation of its elastic constants at 0 K, a strain lowered the structure's energy, so it came out mechanically unstable. These values are for it undistorted.", "No moments survive from a start with parallel spins."]}, "run_times": {"relaxation_and_ground_state": ["The learned potential PET-MAD, first guess at the structure, which DFT may not use (8 atoms): 10 s on 4 vCPUs (Intel Xeon).", "r²SCAN single point, 6 runs (8 atoms): from 9 s (200 k-points, light settings) to 20 s (200 k-points, spin-polarised, light settings) on 4 vCPUs (AMD EPYC), summing to 83 s.", "r²SCAN single point, 2 runs (8 atoms, 540 k-points): 9 to 11 s each on 16 vCPUs (AMD EPYC).", "r²SCAN relaxation, 6 runs (8 atoms): from 9 s (100 k-points, 7 steps) to 26 s (240 k-points, 15 steps) on 16 vCPUs (AMD EPYC), summing to 1.9 min.", "r²SCAN single point with band energies (8 atoms, 240 k-points, bands at 314 k-points): 12 s on 16 vCPUs (AMD EPYC).", "Together these used 45 vCPU-minutes."]}}